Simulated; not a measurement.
{"formula": "AgInTeS4", "space_group": "Imma", "property": "relaxed structure and formation energy", "method": {"name": "r²SCAN", "program": "dft", "known_error": "On compounds other than oxides and halides in our tests, it missed measured formation enthalpies by 0.06 eV per atom and volumes by 1.6% on average. Its competing phases and elements may have used any of our builds. Put on one zero, their energies agreed within 0.13 meV per atom in nine of ten, but about one magnetic run in fifty ended in another state."}, "notes": ["A learned potential took the relaxation's first steps, and DFT finished it. No distortion of lower symmetry was looked for, except any that an order of spins or orbitals brings, so the crystal may be unstable against one.", "The values with spin–orbit coupling rest on a further run, with no atom moved. All the others leave it out.", "The hull is built from a list of measured and predicted phases of these elements, in the same method. Most of those were relaxed by a learned potential and then loosely by DFT, which in a few left the potential's cell as it was.", "In our tests the cohesive energies of 22 transition metals missed by 0.4 eV per atom on average, and a compound carries its elements' errors in proportion.", "A label such as S1 counts that element's sites, in the structure's order.", "Our list of phases has no other structure of this formula, so none was compared.", "r²SCAN puts Cu's and Ag's filled d levels too high, so such a compound's gap is typically 0.6 to 1.1 eV too narrow, and can close."], "values": {"formation_energy_eV_per_atom": -0.294, "energy_above_hull_meV_per_atom": 35, "cohesive_energy_eV_per_atom": 3.06, "band_gap_eV": 0.86, "gap_is_direct": false, "least_direct_gap_eV": 1.1, "density_g_per_cm3": 4.79, "volume_Å3_per_atom": 23.68, "magnetic_order": "none", "formation_energy_with_spin_orbit_eV_per_atom": -0.287, "band_gap_with_spin_orbit_eV": 0.82, "least_direct_gap_with_spin_orbit_eV": 1.05, "dimensions_of_bonding": 3, "is_polar": false, "nearest_neighbours_Å": {"Ag–S": 2.51, "In–S": 2.62, "Te–S": 2.69}, "neighbours": {"Ag": "4 S (2 at 2.51 and 2 at 2.55 Å) [AgS₄ tetrahedron, angles 102 to 114°]", "In": "6 S (4 at 2.62 and 2 at 2.68 Å) [InS₆ octahedron, angles 85 to 95°]", "Te": "6 S (2 at 2.69 and 4 at 2.70 Å) [TeS₆ octahedron, angles 85 to 95°]", "S1": "1 Ag at 2.51 Å, 2 In at 2.62 Å and 1 Te at 2.69 Å", "S2": "1 Ag at 2.55 Å, 1 In at 2.68 Å and 2 Te at 2.70 Å"}, "shortest_distances_of_other_pairs_Å": {"In–In": 3.84}, "lowest_mixture_of_other_formulas": [{"formula": "AgInS2", "space_group": "I-42d", "share_of_atoms": 0.571, "formation_energy_eV_per_atom": -0.576, "structure_is_from": "the Materials Project"}, {"formula": "S", "share_of_atoms": 0.286}, {"formula": "Te", "share_of_atoms": 0.143}], "energy_above_that_mixture_meV_per_atom": 35}, "structure": {"cell": {"a": 7.687, "b": 7.766, "c": 11.108}, "sites": [["Ag", "4e", 0, 0.25, 0.6361], ["In", "4c", 0.25, 0.25, 0.25], ["Te", "4a", 0, 0, 0], ["S", "8h", 0, 0.0213, 0.2416], ["S", "8i", 0.2429, 0.25, 0.0088]], "relaxed_in": "r²SCAN", "before_relaxation": {"source": "a calculated one from the Alexandria database", "space_group": "Imma", "cell": {"a": 7.757, "b": 7.807, "c": 11.176}, "sites": [["Ag", "4e", 0, 0.25, 0.6355], ["In", "4c", 0.25, 0.25, 0.25], ["Te", "4a", 0, 0, 0], ["S", "8h", 0, 0.0212, 0.2413], ["S", "8i", 0.2417, 0.25, 0.0081]]}}, "notes_on_the_results": {"notes": ["Through its 4 S, Ag shares corners with 6 In and 6 Te. Through its 6 S, In shares edges with 2 In and 4 Te, and corners with 6 Ag. Through its 6 S, Te shares edges with 4 In and 2 Te, and corners with 6 Ag.", "The formation energy is relative to fcc Ag, tetragonal In, trigonal Te and orthorhombic S₈.", "No moments survive from a start with parallel spins.", "The band gap is indirect, from a point near k = (0.63, 0.3, 0) to the zone-boundary point k = (0.5, 0, 0.5). The least direct gap lies at the zone-boundary point k = (0.5, 0, 0.5). Here k is in the reciprocal axes of the conventional cell."]}, "run_times": {"relaxation_and_ground_state": ["The learned potential PET-MAD, first guess at the structure, which DFT may not use (14 atoms): 11 s on 4 vCPUs (Intel Xeon).", "r²SCAN single point, 3 runs (14 atoms): from 12 s (48 k-points) to 19 s (5×5×5 k-mesh) on 4 vCPUs (AMD EPYC), summing to 48 s.", "r²SCAN relaxation (14 atoms, 3×3×3 k-mesh, 6 steps): 22 s on 4 vCPUs (AMD EPYC).", "r²SCAN single point with band energies (14 atoms, 72 k-points, bands at 94 k-points): 21 s on 16 vCPUs (AMD EPYC).", "r²SCAN single point with band energies, 2 runs (14 atoms, 72 k-points): 18 s (bands at 32 k-points) and 18 s (bands at 11 k-points) on 4 vCPUs (AMD EPYC).", "r²SCAN+SOC single point with band energies (14 atoms, 48 k-points, bands at 10 k-points): 15 s on 16 vCPUs (AMD EPYC).", "Together these used 17 vCPU-minutes."]}}